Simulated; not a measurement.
{"formula": "YInGaSn", "space_group": "Pmmm", "property": "optical response and colour of a metal", "method": {"name": "r²SCAN", "program": "dft", "known_error": "In our tests on 21 metals, its reflectance near 633 nm missed the measured one by 4 percentage points in the median, but by 19 to 28 in copper, TiN and AuAl₂, and in an earlier test by 38 in VN."}, "notes": ["The spectrum is that of independent particles, without local fields or spin–orbit coupling. The free electrons' damping isn't calculated, but taken as 0.1 eV. The transitions between bands are smeared by 0.1 eV, and their lifetimes, which would smooth peaks and dips, are left out.", "A reflectance is a flat surface's at normal incidence, and the colour is that of its mirror reflection in daylight. They and ε are means over polarisations. The film is free-standing and has that mean ε, and the sunlight is AM1.5G. The sphere is far smaller than the wavelength, and a value for a range is a mean over photon energy.", "The lowest plasmon is taken as the first energy at which ε₁ rises through zero with an ε₂ under 2, or under 5 if that zero is sharp. The strongest peak of energy loss can lie far higher. Over 8 eV ε₁ often grazes zero, so the plasmon can be many eV wide, and another zero could have counted. Its energy hasn't been tested against measurement.", "The remaining notes are on the crystal's structure and ground state.", "r²SCAN puts grey tin, the reference for Sn, about 0.1 eV per atom too far below white tin, the metal (against the real difference in Mehl et al., arXiv:2010.07168). So a metal's formation energy can be about 0.1 eV too high for each Sn atom, as our fit to measured intermetallics also finds, with a wide scatter. That changes its energy above the hull only where elemental Sn is a competing phase."], "values": {"unscreened_plasma_energy_of_free_electrons_eV": 6.39, "least_unscreened_plasma_energy_over_polarisations_eV": 5.9, "polarisation_of_plasmon_and_onset": "along b", "lowest_plasmon_eV": 13.29, "interband_onset_eV": null, "reflectance_percent": {"450 nm": 68, "550 nm": 70, "633 nm": 69, "650 nm": 69}, "permittivity_at_633_nm": {"ε1": -14, "ε2": 29}, "interband_ε2": {"0.5 eV": 99, "0.75 eV": 60, "1 eV": 43, "1.25 eV": 34, "1.5 eV": 34, "2 eV": 28, "3 eV": 14, "5 eV": 6.5}, "plasmonic_quality_−ε1/ε2_at_633_nm": 0.47, "colour_CIELAB": {"L*": 87, "a*": -1, "b*": 1, "C*": 2}, "sunlight_absorbed_by_an_opaque_piece_percent": 28, "daylight_through_a_10_nm_film_percent": 16, "width_of_hyperbolic_range_eV": 0.0, "absorption_of_a_small_sphere_in_water_um2_per_um3": {"400 to 700 nm": 11, "700 to 1350 nm": 3.4}, "mean_interband_ε2_from_800_to_2500_nm": 50}, "structure": {"cell": {"a": 4.37, "b": 4.473, "c": 4.766}, "sites": [["Y", "1a", 0, 0, 0], ["In", "1g", 0, 0.5, 0.5], ["Ga", "1f", 0.5, 0.5, 0], ["Sn", "1d", 0.5, 0, 0.5]], "relaxed_in": "r²SCAN", "starting_structure": "a calculated one from the Alexandria database"}, "ground_state": {"method": "r²SCAN", "program": "dft", "energy_above_hull_meV_per_atom": 59, "magnetic_order": "none"}, "notes_on_the_results": {"notes": ["The free electrons' plasma energy is 6.39 eV (5.9 along a, 6.9 along b and 6.3 along c). The plasmon is given for light polarised along b, where the crystal conducts best. With the transitions between bands, the lowest plasmon lies at 13.29 eV, where that polarisation's ε₁ rises through zero and ε₂, with the free electrons' part, is 0.19.", "Up to 8 eV, the mean ε₂ of the transitions between bands has a local peak of 100 at 0.5 eV. For light polarised along b, the ε₂ of the transitions between bands is already over 1 at 0.3 eV, the lowest energy that is looked at, so no onset is given. A clear window, in which it stays under 1 just above the plasmon, is looked for only where the plasmon lies under 5 eV.", "At 633 nm, depending on the polarisation, it reflects 65% along a, 72% along b and 70% along c, a contrast of 6 points by the unrounded values.", "The absorption of a small sphere of it in water has no strong, clear peak between 0.5 and 5 eV, but rises to 76 μm² per μm³ by 5 eV. The sphere's plasmon needs ε₁ near −3.5 and a small ε₂."]}, "run_times": {"this_property": ["r²SCAN single point with independent-particle optics (4 atoms, 640 k-points, 320-point k-mesh for the optics, 59 bands, k·p interpolation between the k-points): 36 s on 4 vCPUs (AMD EPYC)."]}}